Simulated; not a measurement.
{"material": "amorphous SiO₂/largely crystalline HfO₂ with an oxide layer of 75% Sr and 25% Nb", "family": "dipole layers between amorphous silica and largely crystalline hafnia", "design": {"dopant": "Nb", "codopant": "Sr", "share": 75}, "added_cations_1e14_per_cm2": {"Nb": 1.81, "Sr": 5.44}, "method": "Learned potentials made this structure. NEP89 quenched the two films, and PET-MAD relaxed them, and then, with every mass set to 25 u, melted the middle of the stack at 5000 K, held it at 3200 K for 4.5 ps, cooled it to 1400 K in 9 ps and then to 100 K, and relaxed it. r²SCAN at 500 eV (PAW, Γ point, dipole correction) then relaxed it for up to 12 steps, towards 0.12 eV/Å. Atoms tagged 0 stayed where the potentials put them, and those tagged 2 moved as one body. The undoped stacks' and crystalline oxides' values were calculated beforehand in the DFT code, with the same PAW files. A threshold shift is the vacuum step of a blank, which is the same stack with a layer of HfO₂, less this stack's.", "check_against_measurements": "This method missed its check: for six elements, differences between mean shifts were 0.32 V off, where 0.25 was allowed and predicting no change gives 0.44. That supports a large change's direction, and not its size. The other quantities are unchecked. No measured shift was compared for Nb. Measured with Sr alone, in other stacks: the most negative of five caps of unknown dose (Kirsch et al., Applied Physics Letters, 2008), whose shifts were 0.25 to 0.6 V in size (Sivasubramani et al., VLSI Symposium 2007).", "limits": "There is no silicon channel, gate metal or fixed charge, and the layer was put at the interface by hand. The potentials have no explicit long-range electrostatics. PET-MAD's energies favour large dipoles more than r²SCAN's do, so it probably exaggerates differences between layers. The slab's free faces can set its gap. The melt's height is fixed by an assumed volume for each oxide, which the added thickness mostly repeats.", "note": "This is one small glass. Its step scatters from glass to glass by 0.6 to 1.2 V, depending on the layer, so only the mean of many is a prediction. A state's shares are as the DFT code divides it among the atoms, and another division would give other shares.", "zero_of_the_shifts": "The blank only adds HfO₂ to HfO₂, which should shift nothing, yet its vacuum step lies 0.26 ± 0.05 V from that of the stack with no layer, for an unknown cause. So the zero of these shifts is unsure by about that much, and those from the blank were mostly more negative than the measured ones.", "threshold_shift_of_all_cells_V": {"mean": -0.974, "standard_error": 0.083, "cells": 128, "mean_from_the_stack_with_no_layer": -0.709}, "r2SCAN": {"vacuum_step_hafnia_less_silica_eV": 0.147, "slab_gap_eV": 2.93, "highest_filled_state_shares": {"O": 0.96, "Si": 0.0, "Hf": 0.04, "Sr": 0.0, "Nb": 0.0}, "lowest_empty_state_shares": {"O": 0.34, "Si": 0.03, "Hf": 0.0, "Sr": 0.01, "Nb": 0.62}, "threshold_shift_V": -1.706, "largest_force_left_eV_per_angstrom": 0.108, "dopants": {"Nb": {"effective_coordination_number": 4.14, "oxygen_bond_angstrom": 1.869, "share_of_its_oxygens_on_Si": 0.44, "share_of_its_oxygens_on_Hf": 0.22}, "Sr": {"effective_coordination_number": 5.91, "oxygen_bond_angstrom": 2.567, "share_of_its_oxygens_on_Si": 0.63, "share_of_its_oxygens_on_Hf": 0.47}}, "Si_O_Si_bridges": 39, "oxygens_on_one_Si": 18, "O_O_bonds": 0}, "structure_from_the_learned_potentials": {"cell_angstrom": [10.5, 10.5, 29.0], "elements": "O O Si O O O O Si Si O O Si O O O Si O O Si Si Si O O Si O O O Si O O Si Si O O O O O Si Si O O O Si Si O O Si O O Si O O O O O O O O O Si O Si Si O O O O Si Si O O Si O Hf O Hf O Hf Hf O O Hf Hf O O O O Hf O O O O O O O Hf O Hf O Hf O Hf O O Hf O O Hf O O O Hf O Hf O O O O O Hf O O O Hf O O O O Hf Hf O Hf Hf Hf O O O Hf O O O O O Hf Sr O Sr Sr Sr O O O O Nb Nb O O O Sr O Sr O O", "tags": "0111010001010011100100100000110011000100101011101110101000011010111101111122111211212222112221121111121221112222222211111211121212211212222112221111111111111111111", "positions_angstrom": [[2.293, 9.936, 7.053], [7.616, 0.589, 10.082], [4.008, 8.118, 15.155], [2.862, 5.359, 10.629], [10.026, 10.475, 7.258], [0.361, 4.698, 11.676], [7.614, 9.796, 5.95], [3.198, 8.731, 6.459], [0.568, 2.601, 8.526], [4.323, 1.103, 12.534], [9.346, 1.275, 5.161], [3.795, 0.151, 11.332], [1.461, 1.271, 8.534], [9.196, 4.045, 5.293], [5.559, 3.252, 13.152], [6.417, 6.196, 9.664], [4.926, 7.216, 16.12], [6.15, 9.936, 8.105], [1.002, 10.329, 7.953], [7.173, 6.762, 14.644], [3.392, 6.002, 7.335], [3.493, 7.612, 7.612], [8.676, 6.564, 13.936], [0.441, 7.893, 5.658], [5.853, 1.203, 6.143], [0.282, 7.858, 7.3], [1.754, 5.787, 7.402], [6.083, 5.442, 6.6], [5.48, 7.326, 10.423], [4.865, 0.292, 10.143], [0.398, 6.431, 8.11], [9.341, 2.633, 6.082], [7.843, 6.156, 10.364], [4.005, 3.054, 10.798], [2.081, 8.043, 5.387], [0.166, 2.857, 6.984], [4.703, 9.292, 5.977], [4.044, 4.444, 9.931], [6.062, 10.117, 6.489], [10.09, 9.16, 5.077], [6.155, 6.374, 13.426], [6.029, 2.026, 8.604], [8.392, 5.308, 16.948], [9.2, 10.286, 5.853], [0.899, 9.441, 9.347], [1.318, 3.799, 9.285], [0.922, 10.01, 10.871], [9.614, 5.577, 7.515], [8.579, 2.326, 11.862], [4.166, 2.782, 12.471], [9.698, 2.275, 9.4], [6.267, 6.156, 8.044], [7.241, 8.23, 15.242], [4.55, 5.86, 6.134], [10.073, 0.367, 11.146], [10.116, 6.56, 5.147], [7.469, 5.895, 5.827], [5.995, 3.833, 6.604], [8.076, 2.392, 7.062], [6.195, 0.56, 9.284], [3.779, 9.107, 11.78], [9.087, 5.544, 5.938], [8.95, 1.44, 10.592], [3.85, 4.76, 8.305], [2.215, 0.498, 11.1], [5.993, 3.094, 16.686], [5.607, 4.852, 10.225], [1.284, 4.961, 10.431], [6.465, 2.39, 7.086], [2.91, 3.278, 13.278], [0.573, 6.329, 9.697], [9.927, 6.973, 14.972], [4.104, 1.673, 18.852], [1.044, 8.82, 19.469], [4.596, 0.555, 21.913], [8.088, 1.817, 23.492], [0.837, 1.603, 16.922], [5.243, 3.267, 18.518], [6.132, 8.92, 16.858], [6.334, 2.968, 23.921], [6.089, 7.116, 20.01], [10.238, 0.042, 16.249], [9.834, 4.403, 22.39], [9.307, 2.083, 19.976], [4.596, 5.805, 21.908], [9.841, 0.527, 23.866], [1.085, 0.561, 21.909], [4.59, 7.065, 23.489], [1.088, 0.124, 14.584], [0.57, 3.888, 15.117], [9.844, 8.218, 23.919], [8.092, 8.533, 22.106], [4.593, 8.532, 22.101], [6.46, 10.035, 20.271], [2.463, 7.186, 19.469], [4.589, 1.817, 23.492], [4.592, 9.439, 18.07], [7.993, 7.405, 19.695], [8.033, 5.756, 18.473], [7.648, 1.832, 16.781], [2.509, 8.45, 15.655], [1.086, 1.818, 23.491], [8.811, 1.208, 15.241], [1.085, 3.285, 22.1], [1.087, 7.068, 23.486], [2.891, 4.727, 20.315], [8.871, 0.459, 17.738], [1.078, 5.597, 19.753], [6.345, 0.527, 23.864], [4.588, 3.279, 22.097], [2.838, 5.775, 23.851], [9.841, 9.655, 22.393], [8.084, 5.811, 21.909], [2.837, 4.398, 22.387], [8.086, 3.284, 22.102], [1.08, 5.808, 21.906], [1.036, 4.666, 18.02], [4.598, 5.124, 18.233], [2.771, 9.732, 20.264], [8.301, 0.46, 19.705], [3.741, 7.454, 13.672], [2.838, 8.215, 23.917], [7.21, 5.548, 15.799], [4.279, 6.227, 19.801], [9.856, 4.625, 20.315], [6.339, 5.776, 23.865], [0.895, 9.563, 17.703], [6.338, 8.217, 23.923], [1.385, 8.742, 14.033], [6.344, 9.651, 22.395], [8.096, 0.56, 21.911], [4.546, 10.492, 19.741], [8.285, 3.681, 19.541], [6.337, 4.402, 22.392], [7.624, 8.54, 18.18], [9.836, 2.969, 23.919], [2.838, 0.526, 23.86], [8.09, 7.065, 23.493], [2.837, 2.967, 23.917], [6.361, 4.109, 20.146], [9.722, 9.593, 20.238], [1.09, 8.535, 22.095], [9.835, 5.777, 23.861], [2.841, 9.651, 22.392], [0.598, 2.568, 13.139], [3.129, 3.126, 16.452], [6.537, 0.453, 13.899], [7.344, 4.314, 12.042], [4.602, 4.615, 15.225], [8.663, 3.726, 17.318], [9.642, 6.175, 16.347], [10.092, 8.601, 15.209], [6.445, 8.99, 12.497], [5.154, 7.837, 12.228], [1.319, 3.398, 16.666], [4.745, 9.558, 15.066], [6.424, 0.336, 16.397], [7.013, 2.009, 18.818], [9.757, 6.957, 11.693], [0.691, 6.792, 14.0], [3.145, 0.458, 16.582], [10.276, 7.196, 19.534], [0.905, 8.834, 11.988]]}, "structure_after_r2SCAN": {"cell_angstrom": [10.5, 10.5, 29.0], "elements": "O O Si O O O O Si Si O O Si O O O Si O O Si Si Si O O Si O O O Si O O Si Si O O O O O Si Si O O O Si Si O O Si O O Si O O O O O O O O O Si O Si Si O O O O Si Si O O Si O Hf O Hf O Hf Hf O O Hf Hf O O O O Hf O O O O O O O Hf O Hf O Hf O Hf O O Hf O O Hf O O O Hf O Hf O O O O O Hf O O O Hf O O O O Hf Hf O Hf Hf Hf O O O Hf O O O O O Hf Sr O Sr Sr Sr O O O O Nb Nb O O O Sr O Sr O O", "tags": "0111010001010011100100100000110011000100101011101110101000011010111101111122111211212222112221121111121221112222222211111211121212211212222112221111111111111111111", "positions_angstrom": [[2.293, 9.936, 7.053], [7.64, 0.564, 10.027], [3.908, 8.332, 14.976], [2.828, 5.384, 10.627], [10.026, 10.475, 7.258], [0.279, 4.762, 11.652], [7.614, 9.796, 5.95], [3.198, 8.731, 6.459], [0.568, 2.601, 8.526], [4.36, 1.21, 12.482], [9.346, 1.275, 5.161], [3.794, 0.219, 11.333], [1.461, 1.271, 8.534], [9.196, 4.045, 5.293], [5.292, 3.568, 13.058], [6.352, 6.22, 9.671], [4.787, 7.552, 16.08], [6.15, 9.936, 8.105], [1.002, 10.329, 7.953], [7.079, 7.031, 14.526], [3.392, 6.002, 7.335], [3.493, 7.612, 7.612], [8.58, 6.827, 13.846], [0.441, 7.893, 5.658], [5.853, 1.203, 6.143], [0.282, 7.858, 7.3], [1.754, 5.787, 7.402], [6.083, 5.442, 6.6], [5.335, 7.338, 10.316], [4.878, 0.276, 10.144], [0.398, 6.431, 8.11], [9.341, 2.633, 6.082], [7.764, 6.221, 10.398], [3.905, 3.054, 10.718], [2.081, 8.043, 5.387], [0.166, 2.857, 6.984], [4.703, 9.292, 5.977], [4.006, 4.464, 9.927], [6.062, 10.117, 6.489], [10.09, 9.16, 5.077], [6.103, 6.538, 13.321], [6.029, 2.026, 8.604], [8.171, 5.624, 16.851], [9.2, 10.286, 5.853], [0.864, 9.465, 9.34], [1.292, 3.81, 9.293], [0.912, 10.113, 10.833], [9.614, 5.577, 7.515], [8.436, 2.387, 11.77], [4.002, 2.857, 12.407], [9.664, 2.315, 9.347], [6.267, 6.156, 8.044], [7.1, 8.511, 15.106], [4.55, 5.86, 6.134], [10.088, 0.509, 11.121], [10.116, 6.56, 5.147], [7.469, 5.895, 5.827], [5.995, 3.833, 6.604], [8.076, 2.392, 7.062], [6.196, 0.558, 9.28], [3.715, 9.2, 11.846], [9.087, 5.544, 5.938], [8.906, 1.5, 10.538], [3.85, 4.76, 8.305], [2.229, 0.558, 11.03], [5.716, 3.429, 16.412], [5.567, 4.863, 10.23], [1.25, 4.977, 10.438], [6.465, 2.39, 7.086], [2.643, 3.158, 13.136], [0.571, 6.357, 9.688], [9.784, 7.261, 14.918], [3.742, 2.036, 18.548], [0.666, 9.127, 19.29], [4.192, 0.921, 21.647], [7.684, 2.183, 23.226], [0.722, 1.878, 16.729], [4.904, 3.607, 18.222], [5.92, 9.252, 16.721], [5.93, 3.334, 23.655], [5.698, 7.46, 19.73], [10.034, 0.384, 16.126], [9.43, 4.769, 22.124], [8.914, 2.343, 19.769], [4.192, 6.171, 21.642], [9.437, 0.892, 23.6], [0.681, 0.926, 21.643], [4.186, 7.43, 23.224], [0.892, 0.42, 14.421], [0.237, 4.163, 14.962], [9.44, 8.584, 23.653], [7.688, 8.899, 21.84], [4.189, 8.898, 21.835], [6.032, 10.406, 20.03], [2.081, 7.516, 19.211], [4.185, 2.183, 23.226], [4.322, 9.866, 17.772], [7.63, 7.709, 19.572], [7.683, 6.113, 18.308], [7.377, 2.194, 16.511], [2.428, 8.773, 15.456], [0.682, 2.184, 23.225], [8.605, 1.576, 14.993], [0.681, 3.65, 21.834], [0.684, 7.434, 23.22], [2.504, 5.062, 20.052], [8.617, 0.867, 17.493], [0.691, 5.921, 19.514], [5.941, 0.893, 23.598], [4.184, 3.645, 21.832], [2.434, 6.141, 23.586], [9.437, 10.021, 22.127], [7.68, 6.176, 21.643], [2.433, 4.764, 22.121], [7.682, 3.649, 21.836], [0.676, 6.174, 21.64], [0.706, 4.977, 17.784], [4.234, 5.454, 17.952], [2.39, 10.079, 19.995], [7.89, 0.724, 19.422], [3.736, 7.425, 13.62], [2.434, 8.581, 23.652], [7.042, 5.831, 15.66], [3.889, 6.548, 19.521], [9.484, 4.93, 20.054], [5.935, 6.141, 23.599], [0.508, 9.777, 17.496], [5.934, 8.583, 23.657], [1.184, 9.028, 13.966], [5.94, 10.016, 22.129], [7.692, 0.926, 21.645], [4.139, 10.867, 19.473], [7.908, 3.929, 19.38], [5.933, 4.768, 22.126], [7.354, 9.02, 18.126], [9.432, 3.335, 23.653], [2.434, 0.892, 23.594], [7.686, 7.431, 23.228], [2.433, 3.333, 23.651], [5.95, 4.415, 19.888], [9.347, 9.934, 20.004], [0.687, 8.901, 21.83], [9.431, 6.142, 23.596], [2.438, 10.017, 22.126], [0.305, 2.636, 13.132], [2.896, 3.545, 16.211], [6.642, 0.438, 13.711], [7.258, 4.41, 12.122], [4.414, 5.028, 15.042], [8.411, 4.041, 17.18], [9.428, 6.523, 16.303], [9.887, 8.91, 15.05], [6.448, 9.018, 12.264], [5.102, 7.902, 12.13], [1.081, 3.712, 16.474], [4.665, 9.736, 14.73], [6.199, 0.647, 16.128], [6.658, 2.322, 18.533], [9.726, 7.024, 11.654], [0.585, 7.037, 14.016], [3.15, 0.927, 16.113], [9.887, 7.515, 19.37], [0.838, 8.933, 11.927]]}, "run_times": ["melt and quench of 2 cells with the learned potential PET-MAD, 64 runs (163 atoms): 3,030 to 8,620 s each on 4 vCPUs (AMD EPYC, Intel Xeon).", "r²SCAN relaxation, 128 runs (163 atoms): 146 to 1,236 s each on 16 vCPUs (AMD EPYC, Intel Xeon).", "HSE06 single point, 4 runs (163 atoms): 432 to 804 s each on 16 vCPUs (AMD EPYC)."]}